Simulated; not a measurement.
{"fragment": "RhH(CO)2", "formula": "RhC2HO2", "face": "Rh(111)", "about": "Part of a network of reactions for the thermal atomic layer deposition of Rh on itself. The slab was cut from the crystal at rev-vdW-DF2's lattice (a = 3.811 Å), and is 6.6 Å thick, with its lowest 50% of atoms held. In rev-vdW-DF2's tests of this slab with Cl, CO and an adatom, a finer k-mesh than the energies' moved an energy of adsorption by up to 0.01 eV (0.6%), a wider cell (where the site was the same) by 0.04 eV (2.1%), and more held layers by 0.06 eV (3.0%), where the percentages are of those energies' mean size. The clean slab has no moment in rev-vdW-DF2, but r²SCAN+rVV10 has a magnetic state that is 3 meV an atom lower, which isn't used.", "method": "Plane-wave PAW DFT. rev-vdW-DF2 made the structures and vibrations, from starts that learned potentials proposed, and r²SCAN+rVV10, optB88-vdW and RPBE are single points on those structures. optB88-vdW is close kin to rev-vdW-DF2, so their agreement shows little, and RPBE has no dispersion, so it binds large fragments too weakly. A star marks what is adsorbed. Each fragment is alone in its cell on a clean face, where a film that grows is crowded and rough. Energies are electronic, with no zero-point energy unless they say so. The slab is Rh64, with its lowest 32 atoms held, in a cell of 1.01 nm² by 25 Å, with a dipole correction. Its k-mesh is 2×2 shifted for structures and 3×3 shifted for energies, which are extrapolated from a Gaussian smearing of 0.2 eV. Each energy had a search for lower electronic states. rev-vdW-DF2's also tested for a magnet, and the other methods have spin only where it found one. Free molecules and solids were relaxed in rev-vdW-DF2 too, in cells and meshes of their own, and each method has one cutoff for them and the slab. Atoms count as bonded within 1.22 times the sum of their covalent radii plus 0.1 Å, and hollows of different stacking aren't told apart. Wavenumbers are with the slab held still, so by the reduced mass the stretch of a bond to one of its atoms is too low, by up to about half where that atom is much the lighter.", "search": "The learned potential PET-MAD relaxed 112 starts, which were made by docking it at random sites. It then tried 96 changes to the lowest. Another learned potential relaxed 144 more starts. DFT relaxed 5 of the proposed structures.", "known_errors": ["Against 9 binding energies of H, O and small molecules on Ru, Rh and Ir, derived from measurements, the mean absolute error was 0.33 eV (29% of the mean size) in rev-vdW-DF2, 0.49 (43%) in r²SCAN+rVV10, 0.33 (29%) in optB88-vdW and 0.29 (25%) in RPBE. In rev-vdW-DF2, all of them were too strong. RPBE's error is mostly that of NH₃ and two alkanes, which it binds too weakly or not at all. In rev-vdW-DF2, 7 differences between them of over 0.2 eV (0.61 on average) were 25% off, and 100% had the right sign. So rev-vdW-DF2 missed our pass mark (0.2 eV and 25%, with differences under 50% off and 85% right in sign). Trends between faces are barely tested. No measured case had a halogen, a precursor or a large ligand, or was on Mo or a compound.", "In all 26 whole reactions that were checked against tabulated enthalpies (of metal halides, carbonyls and RuO₄), all four methods put the way from the gaseous precursor to the film too far uphill, by a mean 1.6 to 1.9 eV a molecule (47% to 57% of the mean size). Their spread doesn't show this error, and how it's shared among the steps is unknown.", "A random 75 early fragments were searched again, about three times as hard and from another seed. In rev-vdW-DF2 that found a state over 0.1 eV lower (3% of a mean formation energy) in 6 of them, by at most 0.8 eV. The larger ones among them had had about 50 to 65 starts on PET-MAD, where later ones have 112."], "first_starts_that_became_something_else_on_PET-MAD": {"Rh(CO)2* + H*": 45, "RhH(CO)* + CO*": 2, "Rh(CO)* + CO* + H*": 2}, "formation_energy_eV": {"reaction": "Rh(solid) + 2 CH4(g) + 2 H2O(g) → RhH(CO)2* + 5.5 H2(g)", "rev-vdW-DF2": 2.15, "r²SCAN+rVV10": 2.25, "optB88-vdW": 2.06, "RPBE": 3.13, "range": "1.07 eV, 45% of their mean size (0.19 eV without RPBE)", "signs": "agree"}, "in_rev-vdW-DF2": {"bonded": "Rh to 3 Rh; C to 3 Rh; C to 1 Rh; H to 1 Rh", "bonds_to_the_slab_Å": {"Rh1–Rh(s)": [2.53, 2.68, 2.77], "C2–Rh(s)": [2.0, 2.04, 2.11], "C4–Rh(s)": [2.0], "H6–Rh(s)": [1.75]}, "own_bonds_Å": {"Rh1–O3": 2.21, "C2–O3": 1.24, "Rh1–C4": 1.94, "C4–O5": 1.18, "Rh1–H6": 1.71}, "bader_charge_e": -0.44, "bader_charges_e": {"Rh1": 0.4, "C2": 0.57, "O3": -1.07, "C4": 0.82, "O5": -1.08, "H6": -0.09}, "work_function_eV": {"clean": 5.43, "with_it": 5.53}, "d_band_centre_of_the_bonded_atoms_when_clean_eV": -1.77, "largest_move_of_a_slab_atom_Å": 0.17, "wavenumbers_cm-1": "48 80 100 168 192 206 272 346 373 394 401 442 480 497 1033 1287 1460 1793", "poses_and_their_eV_above_it_on_the_structures_mesh": [["Rh to 3 Rh; C to 3 Rh; C to 1 Rh; H to 1 Rh", 0.0], ["Rh to 3 Rh; C to 3 Rh; C to 1 Rh; H to 1 Rh", 0.07], ["Rh to 3 Rh; C to 3 Rh; H to 1 Rh", 0.18], ["Rh to 3 Rh; C to 3 Rh; H to 1 Rh", 0.34], ["Rh to 3 Rh; C to 1 Rh; H to 1 Rh", 0.44]], "structure_Å": "Rh1 0.00 0.00 2.19; C2 1.40 2.05 1.36; O3 1.27 1.76 2.55; C4 -1.37 -1.38 2.15; O5 -1.92 -2.03 2.97; H6 1.26 -1.10 1.82; Rh(s) -1.36 -1.10 0.17; Rh(s) 1.37 -1.11 0.07; Rh(s) -0.02 1.27 0.00; Rh(s) 2.76 1.25 0.07; Rh(s) 1.36 3.62 0.11"}, "notes_on_the_results": {"doubts": ["It has a ligand that touches its Rh only by another atom than the usual C, which is 2.62 Å away."]}, "run_times": ["a search for a fragment's poses with the learned potential PET-MAD (70 atoms): 773 s on 16 vCPUs (AMD EPYC).", "relaxations with a learned potential, and not DFT (70 atoms): 28 s on one shared H100.", "rev-vdW-DF2 relaxation of a slab, 6 runs (64 to 70 atoms): 27 to 323 s each on 16 vCPUs (AMD EPYC).", "rev-vdW-DF2 single point on a slab, with a search for lower electronic states, 3 runs (64 to 70 atoms): 18 to 405 s each on 16 vCPUs (AMD EPYC).", "r²SCAN+rVV10 single point on a slab, with a search for lower electronic states, 2 runs (64 to 70 atoms): 101 to 205 s each on 16 vCPUs (AMD EPYC).", "optB88-vdW single point on a slab, with a search for lower electronic states, 2 runs (64 to 70 atoms): 40 to 64 s each on 16 vCPUs (AMD EPYC).", "RPBE single point on a slab, with a search for lower electronic states, 2 runs (64 to 70 atoms): 29 to 66 s each on 16 vCPUs (AMD EPYC).", "rev-vdW-DF2 force constants of an adsorbate by finite differences in the DFT code (70 atoms): 837 s on 16 vCPUs (AMD EPYC)."]}